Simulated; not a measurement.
{"film": "amorphous Ga–Zn oxide (Ga:Zn = 1:5)", "defect": "one added H", "series": "Added H atoms in amorphous Ga–Zn oxide (Ga:Zn = 1:5), from site to site", "method": "Plane-wave PAW DFT in our DFT code, at the one k-point (¼, ¼, ¼) and at the film's own fixed lattice. r²SCAN found the structures, with the middle of a smooth cutoff at 330 eV in the searches and then at 540 eV. HSE06, DD-PBE0 and HISS are single points at those structures, at 510 eV. DD-PBE0 has 1/ε∞ = 0.288 of exact exchange, by the film's calculated ε∞, and HISS is a double range-separated hybrid. An even number of electrons was relaxed without spin, and then tested for a lower magnetic state in r²SCAN, but in the hybrids only at saddles with a narrow gap. \"HSE06, relaxed\" is no single point, but has each structure converged again in HSE06. At each charge DFT relaxed starting structures about the site, and for a full shell that stayed there a learned potential proposed more. The lowest form at the site was taken, which needn't be the lowest in the cell. Where hops were searched, it then settled, step by step, into any lower minimum that it reaches with its electrons kept, either over less than 0.2 eV or, if that minimum is no hop away, by a way no higher than its lowest hop. Values are for the settled form unless they say otherwise. H was searched throughout one sphere, of radius 3.5 Å about an O, so its forms lie at different places. At +1 it's a hydroxyl. At −1 it was searched as H⁻ on metal, and separately as a hydroxyl beside two electrons that metals trap within 4.2 Å of the H, and a level takes the lower of those in each method unless it says otherwise. That second search mostly began by drawing two metals together as the O between them made way. It had no learned potential, hops or settling, so how fast its form arises is unknown, and charge 0 wasn't started from it. A hop moves an O or H by over 1.5 Å to another site, or changes what an H is bonded to. It keeps any trapped electrons at every minimum and saddle on its way, and in r²SCAN has a barrier back of at least 0.15 eV. Its barrier is r²SCAN's highest saddle over the start, with no zero-point energy or correction for images. Where it has several, those within 0.1 eV of that one were tested too, and some lower ones, as where its prefactor is large. Its rate adds the waiting time over any of them that lengthens the wait by a quarter or more in some method. An untested one may still be the slowest. A rate is along that one way, and counts no time in any minimum but the start. A hop's end may fall further. A single hop may be undone, so these aren't the activation energies of diffusion. Climbing-image nudged elastic bands (NEBs) ran towards the likeliest neighbouring minima. A saddle was sought at each hump, and any that converged was relaxed down both sides, until saddles, or NEBs with no hump, joined the two ends, or a few rounds had run. The lowest hops found are given, with each sort of end in turn. Rates are from harmonic transition-state theory with quantum modes and no thermal expansion, times Skodje and Truhlar's tunnelling factor for a parabolic barrier. A prefactor is one saddle's rate divided by exp(−barrier/kT), so it includes the zero-point energy, which the barrier leaves out. Every method's rate has r²SCAN's prefactor, in which any other mode within 15 cm⁻¹ of zero counts as 15. The modes are the whole cell's, at the lower cutoff. Structures and charges are r²SCAN's. In, Ga and Zn count as bonded to O within 2.65, 2.35 and 2.5 Å, and to H within 2.45, 2.2 and 2.25. A bond to O is broken or made if it passes that by 0.15 Å on both sides. Coordinates are in Å from the O, the vacant site, the H or the middle of two H.", "film's_making": "The film is modelled by 7 cubic, periodic and stoichiometric cells of 150 atoms, with no surface and no hydrogen of their own. A learned potential cooled each from a melt, at 30 K/ps from 1,900 to 700 K, at no pressure. Most compositions were cooled more slowly, but those like this one then tend to crystallise. 1 more of this film's cells was dropped for beginning to crystallise. r²SCAN relaxed the cells to zero pressure, though a cube keeps a shear stress of about 1 GPa, and aged them: it put a vacancy (neutral, and +2) or a proton at each O, or a hydride beside each metal atom, relaxed, undid that and relaxed again, and kept any form that was over 0.04 eV lower with no O–O or metal–metal bond. A wider search can still find lower ones. A sputtered or ALD film isn't made so, and its structure may differ.", "known_errors": "At 34 sites r²SCAN's search was repeated with twice the effort and another seed. Of their 50 lowest barriers, 37 stayed within 0.05 eV. The rest moved by a median of 24%, and three several-fold, mostly as the defect began in another form. At the full cutoff and with opposite finite differences, 12 hops' r²SCAN prefactors moved by 0.08 of a decade (root mean square; 20%), but the harmonic approximation itself wasn't tested. Converged again in cells eight times as large, in r²SCAN at the lower cutoff, 61 barriers moved by 0.10 eV (root mean square; 12% of their mean), and most where the defect rearranges the film widely. Nine more had saddles whose filled level lay over r²SCAN's conduction edge or within 0.3 eV of it, and at least four of those ionised. Even with their electrons kept at the defect, the nine fell by 25% on average (17% in HSE06 at those structures), and two by over 75%. At the same structures, 31 r²SCAN barriers differed in VASP by 0.05 eV (root mean square; 6%). Against the RPA at the same structures, 36 barriers of defects with H were on average 12% lower in r²SCAN, and 7 to 8% in HSE06 and DD-PBE0, while HISS's scattered by 12%. For 24 of bare vacancies, the root mean square difference was 5% in HSE06 and DD-PBE0, 10% in r²SCAN and 14% in HISS. ", "lab_check": "We found no measurement of single hops in a film, or of H⁻'s, so only H⁺'s long-range diffusion was tested. For H⁺ in crystalline In₂O₃, HSE06's diffusivity at 450 °C was 6 times the measured one, within our bar of 30 times, but its activation energy was 44% (0.21 eV) too high, which misses our bar of 25%. In amorphous InGaZnO₄, HSE06's diffusivity (a geometric mean of eight cells) was off from four measured ones by a factor of 12 (from the logarithms' root mean square), within the bar of 30, being about 12 times too low at 100 °C and 19 times too high at 400. Its activation energy was 54% (0.44 eV) over the slope through those four, which misses the bar of 25%, and the other methods' were 46 to 68% over. The search was widened after the first comparison, in which HSE06 had a factor of 14 and 61%. The four are from one study, by way of a later paper's figure, of films rich in H whose ratio we took to be 1:1:1, and don't lie on one line: deuterium's slope up to 200 °C is 0.89 eV, and H's from 300 °C is 1.29. In crystalline ZnO, where we set no bar as measured slopes disagree, HSE06's diffusivity at 300 °C was about 85 times two measured ones, which traps may lower. Models of films' anneals and transistors' drift that were built on like calculations have missed their tests against measurements.", "cell": {"atoms": "Ga12 Zn60 O78", "side_Å": 12.29, "film's_density_g/cm³": 5.27}, "site": "cell 7, site 131, an O that was chosen at random, apart from its cell's others", "charges": [{"charge": "+1", "start": {"hydrogen_is": "a hydroxyl", "hydrogen": [{"nearest_O_Å": 1.003, "next_O_Å": 1.69, "between_those_O_Å": 2.67, "nearest_O's_metals": "Zn at 1.92 Å (4 O), Zn at 2.08 Å (5 O), Zn at 2.09 Å (4 O)", "Bader_charge_e": 0.63}]}, "search": "33 relaxations at neighbouring places, 84 NEBs and 89 saddles", "hops": [{"hop": "the proton moves to another O", "saddles_on_the_way": 5, "at_the_highest": "a rearrangement on the way", "H_moves_Å": [2.11], "film's_change": {"furthest_move": "Zn by 1.89 Å", "move_over_0.5_Å": "4 Zn and 5 O", "bonds_broken": "5 Zn–O", "bonds_made": "7 Zn–O"}, "saddle": {"its_unstable_mode_moves_most": "H", "hydrogen": [{"nearest_O_Å": 0.973, "next_O_Å": 1.9, "between_those_O_Å": 2.65, "nearest_O's_metals": "Zn at 1.93 Å (4 O), Zn at 2.04 Å (4 O), Zn at 2.11 Å (4 O)", "Bader_charge_e": 0.57}], "atoms_within_3.5_Å_of_the_moving_H_xyz": "H 0.00 0.00 0.00; O 0.93 -0.27 -0.05; O -1.49 -0.74 0.92; Zn 0.28 -1.90 0.99; Zn -2.03 0.01 -0.95; Zn 1.83 1.17 0.87; Zn 1.64 0.43 -1.91; O -0.89 -0.75 -2.30; O 1.49 2.25 -1.00; O -1.84 1.93 -1.53; Zn -0.33 2.99 -1.01; O 0.49 -3.08 -0.66; Zn -2.75 0.29 2.00; O 1.37 1.76 2.59; Zn -0.93 -2.69 -1.97", "imaginary_wavenumber_cm⁻¹": 24}, "end": {"hydrogen_is": "a hydroxyl", "hydrogen": [{"nearest_O_Å": 1.018, "next_O_Å": 1.55, "between_those_O_Å": 2.53, "nearest_O's_metals": "Zn at 1.95 Å (4 O), Zn at 2.01 Å (4 O), Zn at 2.07 Å (4 O)", "Bader_charge_e": 0.63}]}, "end_over_the_start_eV": {"r²SCAN": 0.23, "HSE06": 0.24, "DD-PBE0": 0.22, "HISS": 0.2, "HSE06, relaxed": 0.24}, "barrier_eV": {"r²SCAN": 0.43, "HSE06": 0.4, "DD-PBE0": 0.36, "HISS": 0.27, "HSE06, relaxed": 0.4}, "barrier's_range_across_methods": {"eV": 0.16, "percent_of_their_mean": 42}, "zero-point_change_eV": 0.05, "other_saddles_that_slow_it": [{"over_r²SCAN's_highest_eV": {"r²SCAN": -0.11, "HSE06": -0.09, "DD-PBE0": -0.06, "HISS": 0.02}, "imaginary_wavenumber_cm⁻¹": 85, "zero-point_change_eV": 0.0, "prefactor_THz": {"100 °C": 2.2, "250 °C": 2.4, "400 °C": 2.5}}], "rates": {"100 °C": {"prefactor_THz": 0.25, "log10_of_the_rate_per_second": {"r²SCAN": 5.7, "HSE06": 6.0, "DD-PBE0": 6.6, "HISS": 7.7, "HSE06, relaxed": 6.0}, "range_in_decades": 2.0, "H's_rate_over_D's": 0.9}, "250 °C": {"prefactor_THz": 0.36, "log10_of_the_rate_per_second": {"r²SCAN": 7.5, "HSE06": 7.7, "DD-PBE0": 8.1, "HISS": 8.9, "HSE06, relaxed": 7.7}, "range_in_decades": 1.4, "H's_rate_over_D's": 0.9}, "400 °C": {"prefactor_THz": 0.43, "log10_of_the_rate_per_second": {"r²SCAN": 8.4, "HSE06": 8.6, "DD-PBE0": 8.9, "HISS": 9.5, "HSE06, relaxed": 8.6}, "range_in_decades": 1.1, "H's_rate_over_D's": 0.9}}, "notes": ["Its rates, and H's over D's (in r²SCAN), count the other saddle given too, while the barrier and the prefactor beside them are those of r²SCAN's highest alone. A height over it is from single points at both saddles, as the search left them, with spin tested only at a narrow gap. Relaxed HSE06 takes HSE06's."]}, {"hop": "the proton moves to another O", "saddles_on_the_way": 5, "at_the_highest": "H turns on its O", "H_moves_Å": [3.7], "film's_change": {"furthest_move": "Zn by 1.63 Å", "move_over_0.5_Å": "2 Zn", "bonds_broken": "3 Zn–O", "bonds_made": "3 Zn–O"}, "saddle": {"its_unstable_mode_moves_most": "H", "hydrogen": [{"nearest_O_Å": 0.967, "next_O_Å": 2.35, "between_those_O_Å": 3.08, "nearest_O's_metals": "Ga at 1.90 Å (4 O), Zn at 2.04 Å (4 O)", "Bader_charge_e": 0.55}], "atoms_within_3.5_Å_of_the_moving_H_xyz": "H 0.00 0.00 0.00; O 0.42 0.77 0.41; Zn 0.63 -1.69 1.24; Ga 1.06 1.74 -1.09; O 0.81 -2.11 -0.62; Zn -2.31 0.02 1.16; Zn -0.03 -0.97 -2.40; O 1.33 0.40 -2.26; O -1.08 -1.31 2.05; Zn 0.34 1.60 2.27; O -2.83 0.82 -0.51; Zn -1.85 1.87 -1.79; O -1.89 -1.94 -1.92; O -1.30 0.46 -3.03; O -0.26 3.01 -1.44; Zn -0.78 -3.24 -0.93", "imaginary_wavenumber_cm⁻¹": 305}, "end": {"hydrogen_is": "a hydroxyl", "hydrogen": [{"nearest_O_Å": 0.986, "next_O_Å": 1.99, "between_those_O_Å": 2.97, "nearest_O's_metals": "Ga at 1.95 Å (4 O), Zn at 2.11 Å (4 O), Zn at 2.13 Å (4 O)", "Bader_charge_e": 0.58}]}, "end_over_the_start_eV": {"r²SCAN": 0.43, "HSE06": 0.41, "DD-PBE0": 0.38, "HISS": 0.32, "HSE06, relaxed": 0.41}, "barrier_eV": {"r²SCAN": 0.8, "HSE06": 0.81, "DD-PBE0": 0.79, "HISS": 0.75, "HSE06, relaxed": 0.81}, "barrier's_range_across_methods": {"eV": 0.06, "percent_of_their_mean": 8}, "zero-point_change_eV": 0.0, "rates": {"100 °C": {"prefactor_THz": 12.0, "log10_of_the_rate_per_second": {"r²SCAN": 2.2, "HSE06": 2.1, "DD-PBE0": 2.4, "HISS": 3.0, "HSE06, relaxed": 2.1}, "range_in_decades": 0.9, "H's_rate_over_D's": 1.2}, "250 °C": {"prefactor_THz": 14.0, "log10_of_the_rate_per_second": {"r²SCAN": 5.4, "HSE06": 5.3, "DD-PBE0": 5.6, "HISS": 6.0, "HSE06, relaxed": 5.3}, "range_in_decades": 0.6, "H's_rate_over_D's": 1.2}, "400 °C": {"prefactor_THz": 16.0, "log10_of_the_rate_per_second": {"r²SCAN": 7.2, "HSE06": 7.1, "DD-PBE0": 7.3, "HISS": 7.6, "HSE06, relaxed": 7.1}, "range_in_decades": 0.5, "H's_rate_over_D's": 1.2}}}, {"hop": "the proton moves to another O", "saddles_on_the_way": 4, "at_the_highest": "a rearrangement on the way", "H_moves_Å": [2.73], "film's_change": {"furthest_move": "Zn by 2.02 Å", "move_over_0.5_Å": "5 Zn and 5 O", "bonds_broken": "10 Zn–O", "bonds_made": "9 Zn–O"}, "saddle": {"its_unstable_mode_moves_most": "Zn", "hydrogen": [{"nearest_O_Å": 0.992, "next_O_Å": 1.72, "between_those_O_Å": 2.59, "nearest_O's_metals": "Zn at 1.91 Å (4 O), Zn at 1.96 Å (4 O), Zn at 2.18 Å (5 O)", "Bader_charge_e": 0.62}], "atoms_within_3.5_Å_of_the_moving_H_xyz": "H 0.00 0.00 0.00; O -0.91 -0.10 -0.39; O 1.34 1.06 0.20; Zn -1.34 1.66 0.22; Ga 2.16 0.16 -1.15; Zn -1.88 -1.57 0.45; O 0.60 -2.04 1.40; Zn -0.66 0.61 -2.43; O 0.99 -0.57 -2.42; O -0.76 2.05 1.99; O -0.76 2.53 -1.58; Ga 2.10 1.49 1.82; Zn 0.18 -2.64 -1.92; Ga 0.71 -1.21 3.02; O -1.60 -2.76 -1.23; O 3.20 -1.29 -0.52; Zn 2.33 -2.48 0.78", "imaginary_wavenumber_cm⁻¹": 83}, "end": {"hydrogen_is": "a hydroxyl", "hydrogen": [{"nearest_O_Å": 1.04, "next_O_Å": 1.49, "between_those_O_Å": 2.49, "nearest_O's_metals": "Ga at 1.88 Å (4 O), Ga at 1.90 Å (4 O)", "Bader_charge_e": 0.65}]}, "end_over_the_start_eV": {"r²SCAN": 0.22, "HSE06": 0.27, "DD-PBE0": 0.28, "HISS": 0.3, "HSE06, relaxed": 0.27}, "barrier_eV": {"r²SCAN": 0.98, "HSE06": 1.01, "DD-PBE0": 1.02, "HISS": 1.12, "HSE06, relaxed": 1.0}, "barrier's_range_across_methods": {"eV": 0.14, "percent_of_their_mean": 14}, "zero-point_change_eV": -0.01, "rates": {"100 °C": {"prefactor_THz": 1.4, "log10_of_the_rate_per_second": {"r²SCAN": -1.1, "HSE06": -1.4, "DD-PBE0": -1.6, "HISS": -3.0, "HSE06, relaxed": -1.4}, "range_in_decades": 1.9, "H's_rate_over_D's": 0.9}, "250 °C": {"prefactor_THz": 1.3, "log10_of_the_rate_per_second": {"r²SCAN": 2.7, "HSE06": 2.4, "DD-PBE0": 2.3, "HISS": 1.3, "HSE06, relaxed": 2.5}, "range_in_decades": 1.4, "H's_rate_over_D's": 1.0}, "400 °C": {"prefactor_THz": 1.3, "log10_of_the_rate_per_second": {"r²SCAN": 4.8, "HSE06": 4.6, "DD-PBE0": 4.5, "HISS": 3.8, "HSE06, relaxed": 4.6}, "range_in_decades": 1.1, "H's_rate_over_D's": 1.0}}}], "notes": ["It also shifts to and from a neighbouring place, over less than 0.2 eV and with too low a barrier back to count as a hop."]}, {"charge": "−1", "start": {"hydrogen_is": "H on metal", "hydrogen": [{"nearest_O_Å": 2.458, "its_metals": "Zn at 1.61 Å (3 O), Ga at 1.72 Å (4 O)", "Bader_charge_e": -0.44}]}, "search": "22 relaxations at neighbouring places, 22 NEBs and 18 saddles", "ionising": "It can give electrons to the conduction band, as it becomes a hydroxyl. In r²SCAN the lowest such way found has its top 1.89 eV over the start. That is only an upper bound, and has no rate, since the band lies well over its true edge at this k-point.", "hops": [{"hop": "H moves among the metals", "saddles_on_the_way": 2, "H_moves_Å": [3.03], "film's_change": {"furthest_move": "O by 1.25 Å", "move_over_0.5_Å": "3 O", "bonds_broken": "4 Zn–O", "bonds_made": "2 Zn–O"}, "saddle": {"its_unstable_mode_moves_most": "H", "hydrogen": [{"nearest_O_Å": 2.492, "its_metals": "Zn at 1.65 Å (4 O)", "Bader_charge_e": -0.44}], "atoms_within_3.5_Å_of_the_moving_H_xyz": "H 0.00 0.00 0.00; Zn -0.56 -1.55 -0.06; Zn 0.07 2.18 -0.69; O 1.82 1.66 -0.35; O -1.24 -1.00 2.06; O -1.29 -1.20 -1.94; Zn 2.50 0.50 1.07; Zn 1.98 0.74 -2.16; O 1.10 -2.76 -0.87; O 1.41 0.79 2.67; Zn -1.00 0.43 -2.93; Ga 0.01 -0.26 3.18; Zn -2.63 0.39 1.78; O 0.38 1.71 -2.68; Zn 0.46 -1.96 -2.55; O -3.34 0.80 0.03", "imaginary_wavenumber_cm⁻¹": 130}, "end": {"hydrogen_is": "H on metal", "hydrogen": [{"nearest_O_Å": 2.497, "its_metals": "Zn at 1.67 Å (4 O), Zn at 1.71 Å (3 O)", "Bader_charge_e": -0.42}]}, "end_over_the_start_eV": {"r²SCAN": -0.04, "HSE06": -0.07, "DD-PBE0": -0.09, "HISS": -0.17, "HSE06, relaxed": -0.07}, "barrier_eV": {"r²SCAN": 0.82, "HSE06": 0.92, "DD-PBE0": 0.97, "HISS": 1.08, "HSE06, relaxed": 0.92}, "barrier's_range_across_methods": {"eV": 0.26, "percent_of_their_mean": 28}, "zero-point_change_eV": -0.11, "rates": {"100 °C": {"prefactor_THz": 2100.0, "log10_of_the_rate_per_second": {"r²SCAN": 4.3, "HSE06": 2.9, "DD-PBE0": 2.3, "HISS": 0.8, "HSE06, relaxed": 2.9}, "range_in_decades": 3.5, "H's_rate_over_D's": 1.6}, "250 °C": {"prefactor_THz": 1200.0, "log10_of_the_rate_per_second": {"r²SCAN": 7.2, "HSE06": 6.2, "DD-PBE0": 5.8, "HISS": 4.7, "HSE06, relaxed": 6.2}, "range_in_decades": 2.5, "H's_rate_over_D's": 1.4}, "400 °C": {"prefactor_THz": 910.0, "log10_of_the_rate_per_second": {"r²SCAN": 8.8, "HSE06": 8.1, "DD-PBE0": 7.7, "HISS": 6.9, "HSE06, relaxed": 8.1}, "range_in_decades": 2.0, "H's_rate_over_D's": 1.3}}}, {"hop": "from H on metal to a hydroxyl", "saddles_on_the_way": 1, "H_moves_Å": [1.75], "film's_change": {"furthest_move": "Ga by 0.46 Å", "bonds_broken": "1 Ga–O"}, "saddle": {"its_unstable_mode_moves_most": "H", "hydrogen": [{"nearest_O_Å": 1.387, "next_O_Å": 2.86, "between_those_O_Å": 3.7, "nearest_O's_metals": "Zn at 1.88 Å (4 O), Zn at 1.97 Å (4 O), Zn at 2.02 Å (4 O)", "its_metals": "Ga at 1.72 Å (3 O), Zn at 1.81 Å (3 O)", "Bader_charge_e": -0.06}], "atoms_within_3.5_Å_of_the_moving_H_xyz": "H 0.00 0.00 0.00; O 0.43 -1.28 -0.30; Ga 0.94 0.63 1.29; Zn -1.35 1.21 -0.01; Zn 0.30 -1.58 -2.15; O -2.43 0.23 1.49; O 1.88 -0.89 1.99; Zn -0.84 -2.76 0.22; Zn 1.99 -2.22 0.44; O 2.51 1.45 0.85; O -2.22 1.28 -1.79; O 0.27 1.46 2.79", "imaginary_wavenumber_cm⁻¹": 1099}, "end": {"hydrogen_is": "a hydroxyl", "hydrogen": [{"nearest_O_Å": 0.994, "next_O_Å": 2.68, "between_those_O_Å": 2.78, "nearest_O's_metals": "Zn at 1.90 Å (4 O), Zn at 2.02 Å (4 O), Zn at 2.06 Å (4 O)", "Bader_charge_e": 0.49}], "trapped_electrons": {"of_the_highest_filled_level": "Ga with 3 O has 17% (and gains 0.70 e), Zn with 3 O has 15% (and gains 0.39 e)", "closest_of_those_metals": "Ga–Zn at 2.52 Å, against 3.04 in the perfect film"}}, "end_over_the_start_eV": {"r²SCAN": 0.74, "HSE06": 0.68, "DD-PBE0": 0.7, "HISS": 0.79, "HSE06, relaxed": 0.68}, "barrier_eV": {"r²SCAN": 1.21, "HSE06": 1.23, "DD-PBE0": 1.27, "HISS": 1.39, "HSE06, relaxed": 1.23}, "barrier's_range_across_methods": {"eV": 0.18, "percent_of_their_mean": 14}, "zero-point_change_eV": -0.08, "rates": {"100 °C": {"prefactor_THz": 130.0, "log10_of_the_rate_per_second": {"r²SCAN": -2.3, "HSE06": -2.5, "DD-PBE0": -3.0, "HISS": -4.7, "HSE06, relaxed": -2.6}, "range_in_decades": 2.4, "H's_rate_over_D's": 3.3}, "250 °C": {"prefactor_THz": 50.0, "log10_of_the_rate_per_second": {"r²SCAN": 2.0, "HSE06": 1.8, "DD-PBE0": 1.5, "HISS": 0.3, "HSE06, relaxed": 1.8}, "range_in_decades": 1.7, "H's_rate_over_D's": 2.1}, "400 °C": {"prefactor_THz": 34.0, "log10_of_the_rate_per_second": {"r²SCAN": 4.5, "HSE06": 4.3, "DD-PBE0": 4.0, "HISS": 3.1, "HSE06, relaxed": 4.3}, "range_in_decades": 1.3, "H's_rate_over_D's": 1.8}}}]}], "note_on_the_runs": "A run of rough relaxations has up to four, with the time of all and the steps of the longest.", "run_times": ["rough r²SCAN relaxations of a search, in our DFT code, 16 runs (151 atoms): 146 to 1,555 s each on 4 vCPUs (AMD EPYC, Intel Xeon).", "rough r²SCAN bands, with their saddles and descents, in our DFT code, 106 runs (151 atoms): 148 to 6,550 s each on 4 vCPUs (AMD EPYC, Intel Xeon).", "r²SCAN saddle search and single point, in our DFT code, 6 runs (151 atoms): 339 to 518 s each on 8 vCPUs (Intel Xeon).", "single points in HSE06, DD-PBE0, HISS, with the search for lower states, in our DFT code (151 atoms): 41 s on one H100.", "HSE06 saddle search and single point, in our DFT code (151 atoms): 44 s on one H100.", "r²SCAN relaxation and single point, in our DFT code, 5 runs (151 atoms): 129 to 415 s each on 8 vCPUs (AMD EPYC, Intel Xeon).", "single points in HSE06, DD-PBE0, HISS, with the search for lower states, in our DFT code, 9 runs (151 atoms): 596 to 1,644 s each on 16 vCPUs (AMD EPYC 9R45, Intel Xeon 6975P-C, Intel Xeon Platinum 8259CL, Intel Xeon Platinum 8488C).", "HSE06 relaxation and single point, in our DFT code, 5 runs (151 atoms): 432 to 815 s each on 16 vCPUs (Intel Xeon 6975P-C, Intel Xeon Platinum 8488C).", "the whole cell's rough r²SCAN force constants, by finite differences, in our DFT code, 6 runs (151 atoms): 2,339 to 5,491 s each on 16 vCPUs (AMD EPYC 9755, AMD EPYC 9R45, Intel Xeon 6975P-C).", "HSE06 saddle search and single point, in our DFT code, 4 runs (151 atoms): 667 to 1,111 s each on 16 vCPUs (Intel Xeon 6975P-C).", "the whole cell's rough r²SCAN force constants, by finite differences, in our DFT code, 7 runs (151 atoms): 140 to 173 s each on one H100.", "single points in r²SCAN, HSE06, DD-PBE0, HISS, with the search for lower states, in our DFT code, 9 runs (151 atoms): 39 to 67 s each on one H100."]}